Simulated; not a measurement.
{"formula": "Ti5Si3", "space_group": "P6_3/mcm", "property": "the elastic constants, and the bulk, shear and Young's moduli", "method": {"name": "small strains, starting from the crystal as relaxed in AM05", "program": "VASP 6.6.1", "run_in": "AM05", "as_run": ["VASP strained the relaxed crystal, in AM05."], "in_general": "The cell is strained slightly along each independent direction, its atoms are relaxed, and the elastic constants are read from the stresses, in the ground state's own method and magnetic order. The moduli are Hill's means for a dense polycrystal at 0 K. They say how a perfect crystal gives at first, and nothing of when it yields or breaks. Our DFT code, VASP or ABINIT gives the forces and stresses, and our own scripts fit the constants to them. Outside our DFT code they also relax the atoms, and they correct VASP's stress for its cutoff."}, "notes": ["VASP strained the relaxed crystal, in AM05."], "values": {"bulk_modulus_in_GPa": 151, "shear_modulus_in_GPa": 102, "Young's_modulus_in_GPa": 249}, "structure": {"cell": {"a": 7.4, "c": 5.059}, "sites": [["Ti", "4d", "1/3", "2/3", 0], ["Ti", "6g", 0.2494, 0, 0.25], ["Si", "6g", 0.6069, 0, 0.25]], "relaxed_in": "AM05", "starting_structure": "a measured one from the Crystallography Open Database"}, "notes_on_the_results": {"notes": ["Elastic constants in GPa (atoms relaxed under strains of about 2%, x along a and y in the plane of a and b): C₁₁ = 303, C₁₂ = 120, C₁₃ = 58.0, C₃₃ = 289, C₄₄ = 101.", "A polycrystal, by Hill's mean: bulk modulus 151 GPa, shear modulus 102 GPa, Young's modulus 249 GPa, Poisson's ratio 0.22."]}, "run_times": {"this_calculation": ["The learned potential PET-OMat, finite-difference Hessian to precondition DFT's relaxation, 4 runs (16 atoms): 8 to 9 s each on 4 vCPUs (AMD EPYC), summing to 34 s.", "VASP, AM05 relaxation in a fixed cell for the elastic constants, 4 runs (16 atoms, 768 k-points, 3 steps): 5.6 to 28 min each on 32 vCPUs, summing to 67 min.", "Together these used 36 vCPU-hours."]}}